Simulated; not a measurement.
{"formula": "Nb3Rh4In", "space_group": "Pmma", "property": "optical response and colour of a metal", "method": {"name": "r²SCAN", "program": "dft", "known_error": "In our tests on 21 metals, its reflectance near 633 nm missed the measured one by 4 percentage points in the median, but by 19 to 28 in copper, TiN and AuAl₂, and in an earlier test by 38 in VN."}, "notes": ["The spectrum is that of independent particles, without local fields or spin–orbit coupling. The free electrons' damping isn't calculated, but taken as 0.1 eV. The transitions between bands are smeared by 0.1 eV, and their lifetimes, which would smooth peaks and dips, are left out.", "A reflectance is a flat surface's at normal incidence, and the colour is that of its mirror reflection in daylight. They and ε are means over polarisations. The film is free-standing and has that mean ε, and the sunlight is AM1.5G. The sphere is far smaller than the wavelength, and a value for a range is a mean over photon energy.", "The lowest plasmon is taken as the first energy at which ε₁ rises through zero with an ε₂ under 2, or under 5 if that zero is sharp. The strongest peak of energy loss can lie far higher. Over 8 eV ε₁ often grazes zero, so the plasmon can be many eV wide, and another zero could have counted. Its energy hasn't been tested against measurement."], "values": {"unscreened_plasma_energy_of_free_electrons_eV": 3.02, "least_unscreened_plasma_energy_over_polarisations_eV": 2.65, "polarisation_of_plasmon_and_onset": "along b", "lowest_plasmon_eV": 12.55, "interband_onset_eV": null, "reflectance_percent": {"450 nm": 56, "550 nm": 56, "633 nm": 60, "650 nm": 60}, "permittivity_at_633_nm": {"ε1": -1.1, "ε2": 28}, "interband_ε2": {"0.5 eV": 109, "0.75 eV": 77, "1 eV": 58, "1.25 eV": 43, "1.5 eV": 33, "2 eV": 27, "3 eV": 22, "5 eV": 12}, "plasmonic_quality_−ε1/ε2_at_633_nm": 0.04, "colour_CIELAB": {"L*": 80, "a*": 2, "b*": 1, "C*": 2}, "sunlight_absorbed_by_an_opaque_piece_percent": 37, "daylight_through_a_10_nm_film_percent": 17, "width_of_hyperbolic_range_eV": 0.0, "absorption_of_a_small_sphere_in_water_um2_per_um3": {"400 to 700 nm": 11, "700 to 1350 nm": 3.8}, "mean_interband_ε2_from_800_to_2500_nm": 61}, "structure": {"cell": {"a": 9.161, "b": 5.77, "c": 4.809}, "sites": [["Nb", "2a", 0, 0, 0], ["Nb", "2e", 0.25, 0, 0.3855], ["Nb", "2f", 0.25, 0.5, 0.3953], ["Rh", "4h", 0, 0.2451, 0.5], ["Rh", "4k", 0.25, 0.2474, 0.8738], ["In", "2b", 0, 0.5, 0]], "relaxed_in": "r²SCAN", "starting_structure": "a calculated one from the Alexandria database"}, "ground_state": {"method": "r²SCAN", "program": "dft", "energy_above_hull_meV_per_atom": 50, "magnetic_order": "none"}, "notes_on_the_results": {"notes": ["The free electrons' plasma energy is 3.02 eV (3.2 along a, 3.2 along b and 2.6 along c). The plasmon is given for light polarised along b, where the crystal conducts best. That polarisation's ε₁ first rises through zero at 0.48 eV, but with an ε₂ of 121 that is too damped to count as a plasmon. The lowest zero that is sharp, or has little loss, is the plasmon at 12.55 eV.", "For light polarised along b, the ε₂ of the transitions between bands is already over 1 at 0.3 eV, the lowest energy that is looked at, so no onset is given. A clear window, in which it stays under 1 just above the plasmon, is looked for only where the plasmon lies under 5 eV.", "At 633 nm, by axis, ε is 0.79 + 25i along a, −6.7 + 29i along b and 2.6 + 29i along c. Depending on the polarisation, it reflects 57% along a, 64% along b and 58% along c, a contrast of 7 points.", "The absorption of a small sphere of it in water has no strong, clear peak between 0.5 and 5 eV, but rises to 41 μm² per μm³ by 5 eV. The sphere's plasmon needs ε₁ near −3.5 and a small ε₂.", "From 1.30 eV to 3.01 eV, ε₁ is negative for one polarisation and positive for another, and that is the widest of several such stretches. But to count as hyperbolic it has to be larger in size than ε₂ in both, and no such range is 0.05 eV wide. Within that stretch it comes nearest at 1.64 eV, where ε is −2.5 + 28i along a, −8.1 + 35i along b and 6.2 + 31i along c."]}, "run_times": {"this_property": ["r²SCAN single point with independent-particle optics (16 atoms, 240 k-points, 120-point k-mesh for the optics, 269 bands, k·p interpolation between the k-points): 2.6 min on 4 vCPUs (Intel Xeon)."]}}